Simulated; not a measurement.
{"formula": "LiAmO2", "space_group": "Pnma", "property": "electric field gradients and quadrupole couplings", "method": {"name": "r²SCAN", "program": "dft", "known_error": "In our tests on 74 crystals, none a known magnet or with a U, 83 quadrupole couplings lay typically 10% from the measured ones, but small ones can be far off, and in four salts with nearly degenerate d orbitals Fe's Mössbauer splittings were mostly 1.6 to 3 times too large."}, "notes": ["The gradients are for atoms at rest. Vzz is the tensor's principal value of largest size. A coupling is the size of eQVzz/h, for the isotope's tabulated quadrupole moment Q (Stone, IAEA, INDC(NDS)-0833, 2021). A site's number counts its element's sites in the structure's order.", "Spin–orbit coupling is left out, which can move the gradients at and beside Am. In our tests it moved some heavy elements' by next to nothing, and Bi's in Bi₂Se₃ by over half.", "The gradients are those of the magnetic state, whose order, uneven filling of the orbitals or slight distortion can give a site a gradient or an asymmetry that the structure's symmetry forbids. Where it makes a site's atoms differ, the largest is given. An NQR line leaves out the hyperfine field of that order, which would split it.", "The remaining notes are on the crystal's structure and ground state.", "Nearly all the compounds of Am from which the hull is built are copies of like elements' compounds, so a missing competing phase is likelier than usual.", "A partly filled 5f shell has several states in r²SCAN, and a calculation can end in one that is up to 0.1 eV per atom above the lowest, with another gap and another ranking of the magnetic orders. In our tests against measurement, r²SCAN bound trivalent americium too weakly, by about 0.8 eV for each Am atom, and tetravalent by 0.4. So it can make americium divalent where it really isn't.", "The ground state's moments on americium are the spins alone, without the orbital moments that spin–orbit coupling brings. In trivalent americium, the usual kind, the orbital moment cancels the spin, so americium may really have no moment.", "r²SCAN can give a metal moments that are too large, or that the real one lacks, and can choose the wrong order."], "caution": "Some of these results are doubtful; see the notes after them.", "structure": {"cell": {"a": 11.488, "b": 3.506, "c": 5.383}, "sites": [["Li", "4c", 0.064, 0.25, 0.0972], ["Am", "4c", 0.3599, 0.25, 0.0513], ["O", "4c", 0.03, 0.25, 0.7513], ["O", "4c", 0.1972, 0.25, 0.3049]], "relaxed_in": "r²SCAN", "starting_structure": "a guess, made by putting other elements into another crystal's structure, with its cell estimated from like compounds, by learned potentials and a fit to DFT's volumes"}, "values": {"sites": {"Li": {"Vzz_1e21_V_per_m2": -0.29, "asymmetry": 0.1, "Vzz_axis": "at 22° to its shortest bond (to O)", "isotope": "7Li", "quadrupole_coupling_size_MHz": 0.278, "highest_NQR_line_MHz": 0.139}, "Am": {"Vzz_1e21_V_per_m2": null}, "O1": {"Vzz_1e21_V_per_m2": -1.21, "asymmetry": 0.82, "isotope": "17O", "quadrupole_coupling_size_MHz": 0.747, "highest_NQR_line_MHz": 0.203}, "O2": {"Vzz_1e21_V_per_m2": 0.45, "asymmetry": 0.6, "isotope": "17O", "quadrupole_coupling_size_MHz": 0.28, "highest_NQR_line_MHz": 0.079}}}, "ground_state": {"method": "r²SCAN", "program": "dft", "energy_above_hull_meV_per_atom": 43, "magnetic_order": "ferromagnetic"}, "notes_on_the_results": {"notes": ["In 10²¹ V/m², Vzz comes out as +20.5 (asymmetry 0.70) at Am. That isn't given as a value, since the f shell may be partly filled, and this calculation can't be relied on for which of its orbitals are filled.", "Among the atoms of Li, Vzz lies along 2 different directions.", "At O1 and O2, a coarser mesh of k-points may change the gradient by up to a quarter, or by 0.04 × 10²¹ V/m² where it is small.", "Where the asymmetry is near 1, Vzz's sign and axis say little.", "The remaining notes are on the crystal's structure and ground state.", "Another structure of this formula, one built by analogy with a form of LiNdO₂, in space group P2_1/c, lies 17 meV per atom below the crystal.", "r²SCAN puts the filled 5f levels of americium too high and the empty ones too low, which can close a gap, and then makes its magnetic order unreliable. Such salts are usually insulators, so the real crystal may well have a gap.", "Spin–orbit coupling takes the ground state's density of states at the Fermi level from 0.27 to 0.54 per eV per atom. So large a change may come from a sharp peak, and is then unreliable."]}, "run_times": {"this_property": ["r²SCAN single point with electric field gradients, 2 runs (16 atoms, spin-polarised): 96 s (420 k-points) and 7.1 min (832 k-points) on 16 vCPUs (Intel Xeon)."]}}